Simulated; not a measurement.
{"formula": "BiIn2Se4", "space_group": "P4/nnc", "property": "phonon spectrum", "method": {"name": "harmonic phonons by finite displacements in r²SCAN+rVV10", "program": "The DFT code for the forces and phonopy 4.13 for the interpolation, with our own scripts for the force constants and sums", "known_error": "In our tests of r²SCAN on insulators without moments, the highest optical frequency at Γ, without any longitudinal shift, was typically 1.3% from the measured one (91 crystals) and the entropy at 298 K 1.2% (62), with nine in ten within about 6 and 4%, but one soft polar mode was 30% too low."}, "notes": ["The force constants are from frozen waves at 6 distinct wavevectors, on a superlattice that is at least 15 Å across.", "The LO–TO splitting is from Born charges and ε∞ found by perturbation theory with r²SCAN.", "The sums over the modes are given whether or not the crystal survives to each temperature, and leave out anharmonicity and thermal expansion.", "An instability between the calculated wavevectors could be missed, as could a weak one to a uniform strain.", "The Debye temperature is that of a Debye spectrum with the same mean frequency, and can lie far from the usual one, which rests on the sound waves.", "The dispersion's lines are in the reciprocal axes of the conventional cell, and run from Γ up to the wave that doubles the primitive cell. A point with * is interpolated, which is least sure for the lowest branches, and can make a real mode imaginary. At ζ = 0 the longitudinal modes have their shift for that direction.", "The vibrations are calculated without spin–orbit coupling, which can shift them with such heavy atoms.", "The remaining notes are on the crystal's structure and ground state.", "Without spin–orbit coupling, the gap in r²SCAN+rVV10 of a compound of Pb, Bi or Po can be far wider than the real one, as it is in PbTe and Bi₂Te₃.", "With spin–orbit coupling a gap in r²SCAN+rVV10 is usually too narrow, so it needn't be nearer the real one than the gap without."], "caution": "The crystal's structure or ground state is in some doubt; see the notes after the results.", "values": {"has_imaginary_modes": false, "highest_frequency_cm-1": 245, "optical_frequencies_at_gamma_cm-1": [24, 24, 34, 34, 36, 36, 40, 42, 42, 48, 48, 51, 52, 52, 53, 55, 55, 57, 57, 68, 68, 74, 74, 75, 75, 79, 81, 90, 92, 103, 103, 105, 107, 107, 108, 112, 114, 114, 116, 116, 117, 119, 121, 124, 127, 127, 132, 135, 139, 154, 162, 172, 172, 173, 174, 176, 176, 177, 177, 179, 179, 180, 180, 185, 189, 191, 192, 199, 199, 207, 207, 207, 207, 217, 217, 221, 225, 233, 233, 244, 245], "frequencies_at_zone_boundary_cm-1": {"Z": [16, 16, 16, 16, 35, 35, 37, 37, 37, 37, 43, 43, 43, 43, 53, 53, 53, 53, 60, 60, 60, 60, 64, 64, 64, 64, 75, 75, 75, 75, 103, 103, 104, 104, 105, 105, 105, 105, 114, 114, 115, 115, 115, 115, 121, 121, 127, 127, 129, 129, 134, 134, 164, 164, 167, 167, 174, 174, 174, 174, 180, 180, 180, 180, 183, 183, 184, 184, 201, 201, 201, 201, 204, 204, 214, 214, 214, 214, 222, 222, 239, 239, 241, 241], "X": [23, 23, 29, 29, 35, 35, 40, 40, 42, 42, 43, 43, 48, 48, 51, 51, 53, 53, 56, 56, 57, 57, 62, 62, 65, 65, 72, 72, 83, 83, 85, 85, 101, 101, 107, 107, 108, 108, 113, 113, 121, 121, 124, 124, 127, 127, 132, 132, 135, 135, 136, 136, 157, 157, 171, 171, 175, 175, 175, 175, 177, 177, 180, 180, 180, 180, 188, 188, 189, 189, 205, 205, 211, 211, 216, 216, 218, 218, 225, 225, 225, 225, 241, 241], "R": [24, 24, 30, 30, 36, 36, 40, 40, 45, 45, 45, 45, 48, 48, 52, 52, 54, 54, 56, 56, 58, 58, 61, 61, 62, 62, 66, 66, 73, 73, 98, 98, 103, 103, 107, 107, 108, 108, 113, 113, 122, 122, 123, 123, 128, 128, 129, 129, 131, 131, 135, 135, 164, 164, 165, 165, 174, 174, 176, 176, 178, 178, 180, 180, 182, 182, 183, 183, 201, 201, 203, 203, 206, 206, 213, 213, 217, 217, 221, 221, 234, 234, 238, 238], "A": [32, 32, 35, 35, 41, 41, 44, 44, 46, 46, 49, 49, 51, 51, 51, 51, 53, 53, 53, 53, 56, 56, 58, 58, 61, 61, 62, 62, 68, 68, 94, 94, 97, 97, 108, 108, 119, 119, 121, 121, 123, 123, 125, 125, 129, 129, 131, 131, 133, 133, 135, 135, 164, 164, 165, 165, 174, 174, 178, 178, 178, 178, 182, 182, 182, 182, 183, 183, 201, 201, 201, 201, 206, 206, 210, 210, 221, 221, 222, 222, 233, 233, 234, 234], "M": [33, 33, 34, 34, 36, 36, 42, 42, 43, 43, 46, 46, 50, 50, 53, 53, 54, 54, 54, 54, 56, 56, 59, 59, 63, 63, 68, 68, 80, 80, 84, 84, 97, 97, 108, 108, 112, 112, 117, 117, 126, 126, 129, 129, 131, 131, 133, 133, 135, 135, 136, 136, 157, 157, 173, 173, 174, 174, 177, 177, 177, 177, 178, 178, 182, 182, 187, 187, 188, 188, 206, 206, 214, 214, 214, 214, 218, 218, 222, 222, 225, 225, 238, 238]}, "dispersion_cm-1": {"(ζ, 0, 0)": {"ζ = 0": [0, 0, 0, 24, 24, 34, 35, 36, 36, 40, 42, 42, 48, 48, 51, 52, 53, 53, 55, 55, 57, 57, 68, 68, 74, 75, 75, 75, 79, 81, 90, 92, 103, 105, 107, 107, 108, 112, 113, 114, 116, 116, 117, 119, 121, 124, 127, 127, 133, 135, 139, 140, 154, 162, 172, 172, 173, 174, 176, 176, 177, 177, 179, 179, 180, 180, 185, 189, 191, 192, 199, 207, 207, 207, 207, 217, 217, 221, 222, 225, 233, 233, 244, 245], "ζ = 1/4*": [14, 14, 25, 26, 34, 35, 36, 38, 39, 41, 43, 44, 46, 47, 49, 53, 54, 54, 54, 55, 57, 58, 63, 66, 70, 71, 73, 74, 80, 82, 88, 89, 103, 105, 106, 106, 107, 111, 112, 113, 117, 119, 120, 124, 127, 127, 128, 128, 131, 136, 137, 139, 155, 160, 172, 172, 174, 174, 175, 176, 177, 177, 179, 179, 180, 180, 186, 189, 190, 190, 202, 207, 209, 209, 209, 217, 217, 220, 222, 224, 230, 230, 243, 243], "ζ = 1/2": [23, 23, 29, 29, 35, 35, 40, 40, 42, 42, 43, 43, 48, 48, 51, 51, 53, 53, 56, 56, 57, 57, 62, 62, 65, 65, 72, 72, 83, 83, 85, 85, 101, 101, 107, 107, 108, 108, 113, 113, 121, 121, 124, 124, 127, 127, 132, 132, 135, 135, 136, 136, 157, 157, 171, 171, 175, 175, 175, 175, 177, 177, 180, 180, 180, 180, 188, 188, 189, 189, 205, 205, 211, 211, 216, 216, 218, 218, 225, 225, 225, 225, 241, 241]}, "(ζ, ζ, 0)": {"ζ = 0": [0, 0, 0, 24, 24, 34, 35, 36, 36, 40, 42, 42, 48, 48, 51, 52, 53, 53, 55, 55, 57, 57, 68, 68, 74, 75, 75, 75, 79, 81, 90, 92, 103, 105, 107, 107, 108, 112, 113, 114, 116, 116, 117, 119, 121, 124, 127, 127, 133, 135, 139, 140, 154, 162, 172, 172, 173, 174, 176, 176, 177, 177, 179, 179, 180, 180, 185, 189, 191, 192, 199, 207, 207, 207, 207, 217, 217, 221, 222, 225, 233, 233, 244, 245], "ζ = 1/4*": [19, 23, 33, 33, 35, 36, 37, 38, 39, 41, 44, 44, 47, 49, 50, 52, 53, 53, 55, 56, 56, 58, 61, 63, 69, 69, 71, 71, 79, 82, 86, 87, 101, 105, 106, 107, 108, 111, 114, 116, 116, 124, 125, 126, 128, 128, 129, 130, 130, 131, 139, 143, 155, 159, 172, 172, 174, 175, 175, 175, 176, 178, 179, 179, 180, 182, 186, 188, 189, 190, 203, 209, 209, 210, 211, 213, 219, 219, 222, 224, 227, 228, 241, 241], "ζ = 1/2": [33, 33, 34, 34, 36, 36, 42, 42, 43, 43, 46, 46, 50, 50, 53, 53, 54, 54, 54, 54, 56, 56, 59, 59, 63, 63, 68, 68, 80, 80, 84, 84, 97, 97, 108, 108, 112, 112, 117, 117, 126, 126, 129, 129, 131, 131, 133, 133, 135, 135, 136, 136, 157, 157, 173, 173, 174, 174, 177, 177, 177, 177, 178, 178, 182, 182, 187, 187, 188, 188, 206, 206, 214, 214, 214, 214, 218, 218, 222, 222, 225, 225, 238, 238]}, "(0, 0, ζ)": {"ζ = 0": [0, 0, 0, 24, 24, 34, 34, 36, 36, 40, 42, 42, 48, 48, 51, 52, 52, 53, 55, 55, 57, 57, 68, 68, 74, 74, 75, 75, 79, 81, 90, 92, 103, 103, 105, 107, 107, 108, 112, 114, 114, 116, 116, 117, 119, 121, 124, 127, 127, 133, 135, 139, 154, 162, 172, 172, 173, 174, 176, 176, 177, 177, 179, 179, 180, 180, 189, 191, 192, 199, 199, 207, 207, 207, 207, 217, 217, 217, 221, 225, 233, 233, 244, 245], "ζ = 1/4*": [8, 8, 21, 22, 22, 36, 36, 37, 37, 39, 42, 42, 47, 47, 51, 51, 53, 55, 55, 55, 60, 60, 67, 67, 69, 74, 74, 75, 75, 75, 92, 102, 104, 104, 105, 106, 106, 109, 110, 114, 114, 116, 116, 116, 120, 121, 125, 127, 127, 132, 133, 138, 158, 164, 170, 171, 173, 173, 175, 175, 179, 179, 180, 180, 180, 180, 187, 188, 197, 200, 200, 204, 204, 210, 210, 213, 216, 216, 218, 228, 232, 238, 243, 244], "ζ = 1/2": [16, 16, 16, 16, 35, 35, 37, 37, 37, 37, 43, 43, 43, 43, 53, 53, 53, 53, 60, 60, 60, 60, 64, 64, 64, 64, 75, 75, 75, 75, 103, 103, 104, 104, 105, 105, 105, 105, 114, 114, 115, 115, 115, 115, 121, 121, 127, 127, 129, 129, 134, 134, 164, 164, 167, 167, 174, 174, 174, 174, 180, 180, 180, 180, 183, 183, 184, 184, 201, 201, 201, 201, 204, 204, 214, 214, 214, 214, 222, 222, 239, 239, 241, 241]}}, "density_of_states": {"bin_width_cm-1": 20, "percent_of_modes": [1, 8, 17, 9, 3, 10, 13, 1, 13, 7, 10, 6, 1]}, "mean_frequency_cm-1": 123, "mean_frequency_by_element_cm-1": {"Bi": 73, "In": 123, "Se": 136}, "debye_temperature_of_the_mean_frequency_K": 237, "widest_gap_cm-1": 11, "branch_groups": [{"branches": 52, "range_cm-1": [0, 143], "kinetic_energy_percent": {"Se": 51, "In": 26, "Bi": 23}}, {"branches": 32, "range_cm-1": [154, 245], "kinetic_energy_percent": {"Se": 67, "In": 32}}], "zero_point_energy_meV_per_atom": 23.0, "vibrational_free_energy_meV_per_atom": {"50 K": 21, "100 K": 14, "200 K": -13, "298 K": -52, "600 K": -216, "1000 K": -493}, "vibrational_entropy_J_per_K_mol_atoms": {"50 K": 8.2, "100 K": 18.7, "200 K": 33.4, "298 K": 42.8, "600 K": 59.9, "1000 K": 72.6}, "isochoric_heat_capacity_J_per_K_mol_atoms": {"50 K": 11.3, "100 K": 18.8, "200 K": 23.0, "298 K": 24.0, "600 K": 24.7, "1000 K": 24.9}, "isochoric_specific_heat_at_298_K_J_per_g_K": 0.223, "mean_on_site_force_constant_N_per_m": {"Bi": 83, "In": 140, "Se": 103}, "rms_displacement_along_one_axis_at_298_K_Å": {"Bi": 0.125, "In": 0.132, "Se": 0.126}, "rms_displacement_along_one_axis_at_0_K_Å": {"Bi": 0.038, "In": 0.044, "Se": 0.047}, "rms_displacement_by_axis_at_298_K_Å": {"Bi": {"c": 0.124, "perpendicular to c": 0.125}, "In": {"c": 0.098, "perpendicular to c": 0.146}, "Se": {"c": 0.128, "perpendicular to c": 0.125}}}, "structure": {"origin_choice": 2, "cell": {"a": 7.837, "c": 13.611}, "sites": [["Bi", "4e", 0.25, 0.25, 0.1322], ["In", "4c", 0.25, 0.75, 0.75], ["In", "4d", 0.25, 0.75, 0], ["Se", "16k", 0.064, 0.5789, 0.1257]], "relaxed_in": "r²SCAN+rVV10", "starting_structure": "a guess, made by putting other elements into another crystal's structure, and relaxing or resizing it with learned potentials"}, "ground_state": {"method": "r²SCAN+rVV10", "program": "dft", "energy_above_hull_meV_per_atom": 0, "magnetic_order": "none"}, "notes_on_the_results": {"notes": ["The optical frequencies at Γ are without the shift of the longitudinal modes, which takes none above the highest.", "The zone's boundary is listed only where a wave doubles the cell. The softest mode there has 39% of its kinetic energy on Se, 31% on Bi and 30% on In, and moves the atoms mostly perpendicular to c.", "The remaining notes are on the crystal's structure and ground state.", "The ground state's band edges weren't searched for again with spin–orbit coupling, so its gap with that may be too wide."]}, "run_times": {"this_property": ["r²SCAN+rVV10 single point (28 atoms, 32 k-points): 33 s on 4 vCPUs (AMD EPYC).", "r²SCAN+rVV10 single point, 52 runs: from 41 s (28 atoms, 32 k-points) to 2.9 min (56 atoms, 16 k-points) on 16 vCPUs (AMD EPYC), summing to 84 min.", "r²SCAN DFPT permittivity and Born charges with their ground state (28 atoms, 16 k-points, further k-points of its own for the field's response): 43 s on 16 vCPUs (AMD EPYC).", "phonopy, phonon spectrum and thermal properties from given force constants (28 atoms): 4 s on 4 vCPUs (AMD EPYC).", "phonopy, phonon density of states from given force constants (28 atoms): 2 s on 4 vCPUs (AMD EPYC).", "phonopy, phonon dispersion from given force constants (28 atoms): 3 s on 4 vCPUs (AMD EPYC).", "Together these used 23 vCPU-hours."]}}